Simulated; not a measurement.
{"formula": "K3Tl3PbO8", "space_group": "R-3m", "property": "orbital make-up of the electronic states", "method": {"name": "r²SCAN, with Löwdin's projections of the states", "program": "our DFT code", "known_error": "In our tests on 61 crystals, our DFT code and VASP agreed within 0.05 eV on a centre and 1 point on a share nine times in ten, but another choice of orbitals often changes a share by 10 to 60% of itself, and typically moves a centre by 0.1 eV, or by 0.3 for an early metal's d and 0.7 for a metal's p."}, "notes": ["Our DFT code projects the states on free atoms' orbitals, made orthogonal by Löwdin's method, and our own script averages over energy, so counts and shares are approximate.", "A shell's centre is the mean energy of the middle 80% of its filled states, over all its element's atoms, and its marks are the means around their 10% and 90% points. Its count includes its share of the bonds, so a formally empty shell has one too.", "What a shell has below the lowest energy that is counted, as in the 2s bands of N, O and F, is left out, so its count can be short.", "Energies are from the valence-band top, and states are counted down to −12 eV, or −17 for K 3p, Tl 6s and Pb 6s. A shell may have gaps between its marks, so its centre is a mean and needn't be a level. Weight in a distant band can pull a mark far out, and the centre too.", "The shares of the highest filled and the lowest empty state are means over any states that are degenerate with them. Those within 0.3 eV can differ, since a flatter band nearby can outweigh that state.", "These states are calculated without spin–orbit coupling, which would split Pb 6p and Tl 6p.", "The remaining notes are on the crystal's structure and ground state.", "The gap in r²SCAN is typically 20 to 30% too narrow, by our tests."], "caution": "Some of these results are doubtful; see the notes after them.", "structure": {"cell": {"a": 6.807, "c": 18.736}, "sites": [["K", "9d", 0.5, 0, 0.5], ["Tl", "9e", 0.5, 0, 0], ["Pb", "3a", 0, 0, 0], ["O", "6c", 0, 0, 0.2703], ["O", "18h", 0.1591, 0.8409, 0.0621]], "relaxed_in": "r²SCAN", "starting_structure": "a calculated one from the Alexandria database"}, "values": {"filled_shells": {"K 3p": {"electrons_per_atom": 5.9, "centre_eV": -12.03, "lower_mark_eV": -12.4, "upper_mark_eV": -11.9}, "Tl 6s": {"electrons_per_atom": 0.8, "centre_eV": -4.73, "lower_mark_eV": -5.1, "upper_mark_eV": -4.3}, "Tl 6p": {"electrons_per_atom": 0.7, "centre_eV": -2.3, "lower_mark_eV": -4.3, "upper_mark_eV": -1.1}, "Pb 6s": {"electrons_per_atom": 1.0, "centre_eV": -6.37, "lower_mark_eV": -6.5, "upper_mark_eV": -6.2}, "Pb 6p": {"electrons_per_atom": 0.9, "centre_eV": -2.71, "lower_mark_eV": -4.2, "upper_mark_eV": -1.7}, "O 2p": {"electrons_per_atom": 5.0, "centre_eV": -1.49, "lower_mark_eV": -4.4, "upper_mark_eV": -0.3}}, "shares_within_0.3_eV_of_the_valence_band_top_percent": {"O 2p": 93, "the rest": 7}, "shares_within_0.3_eV_of_the_conduction_band_bottom_percent": {"O 2p": 36, "Tl 6s": 15, "Pb 6s": 5, "the rest": 43}, "shares_of_the_highest_filled_state_percent": {"O 2p": 94, "the rest": 6}, "shares_of_the_lowest_empty_state_percent": {"O 2p": 32, "Tl 6s": 15, "Pb 6s": 4, "the rest": 49}}, "ground_state": {"method": "r²SCAN", "program": "our DFT code", "energy_above_hull_meV_per_atom": 0, "magnetic_order": "none"}, "notes_on_the_results": {"notes": ["The highest energy at which K 3p holds most of the states is −11.80 eV, and the next band begins 1.75 eV above that.", "The rest of the states lies in shells that aren't named, such as most elements' outer s, or in no orbital, as between the atoms. At the conduction-band bottom it is so large that the named shells are a poor description. Most metals' empty p shells aren't projected on, so their neighbours' counts and shares take in part of that weight."]}, "run_times": {"this_property": ["Our DFT code, r²SCAN single point with density of states (15 atoms, 5×5×5 k-mesh, 10×10×10 k-mesh for the density of states): 21 s on 16 vCPUs (Intel Xeon)."]}}